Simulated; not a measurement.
{"formula": "VRhH", "space_group": "P4/mmm", "property": "Bader charges", "method": {"name": "r²SCAN, with Bader's analysis of the density", "program": "our DFT code", "known_error": "In our tests on over 100 crystals, our DFT code's and VASP's mean charges of an element differed by 0.01 e in the median, and by about 0.3 e at most, in perchlorates, where our DFT code's match a calculation with all the electrons."}, "notes": ["A Bader charge is not an oxidation state: in a salt it's usually smaller, and in an alloy it also counts how the atoms share the space.", "Our own script averages the atoms' charges, and gives any maximum of the density on a bond between two like atoms of a non-metal or metalloid to those atoms.", "Electrons between the atoms, as in an electride, count as an atom's unless the density has a maximum there."], "caution": "The crystal's structure or ground state is in some doubt; see the notes after the results.", "structure": {"cell": {"a": 2.76, "c": 3.793}, "sites": [["V", "1a", 0, 0, 0], ["Rh", "1d", 0.5, 0.5, 0.5], ["H", "1c", 0.5, 0.5, 0]], "relaxed_in": "r²SCAN", "starting_structure": "a calculated one from the Open Quantum Materials Database"}, "values": {"mean_charges_e": {"V": 1.12, "Rh": -0.7, "H": -0.43}, "mean_basin_volumes_Å3": {"V": 9.4, "Rh": 16.1, "H": 3.3}}, "ground_state": {"method": "r²SCAN", "program": "our DFT code", "energy_above_hull_meV_per_atom": 22, "magnetic_order": "antiferromagnetic"}, "notes_on_the_results": {"notes": ["The remaining notes are on the crystal's structure and ground state.", "Only some starts reach its moments, and DFT often gives such a metal moments that the real one lacks, so this one's may not be real."]}, "run_times": {"this_property": ["Our DFT code, r²SCAN single point with Bader charges (6 atoms, 3,456 k-points, spin-polarised): 27 s on 16 vCPUs (Intel Xeon)."]}}